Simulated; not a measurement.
{"formula": "PtAuF6", "space_group": "P-1", "property": "effective masses", "method": {"name": "r²SCAN without spin–orbit coupling or phonons, as the bare bands' conductivity masses, averaged over each edge's carriers at 300 K", "program": "The DFT code and BoltzTraP2 26.3.1"}, "notes": ["A carrier's mass is the harmonic mean over directions.", "The distance to the next band is the least at one k-point, among the states within 0.1 eV of the edge.", "Spin–orbit coupling on its heavy atoms can change the masses markedly.", "The moments are held in their order, which a real crystal may have lost at 300 K. Another order, even of nearly the same energy, can halve or double a heavy mass.", "Values are capped at 50 mₑ. A heavier mass is only rough, and the interpolation's noise can make it far too light.", "The remaining notes are on the crystal's structure and ground state.", "r²SCAN can choose the wrong magnetic order, or give one to a crystal that really has none."], "caution": "Some of these results are doubtful; see the notes after them.", "values": {"electron_mass_mₑ": 6.6, "electron_masses_by_direction_mₑ": {"along [01−1]": 2.5, "at 4° from [011]": 21, "normal to the bc plane": "over 50"}, "electron_mass_within_layers_mₑ": 4.4, "electron_density_of_states_mass_mₑ": 14, "effective_density_of_conduction_states_at_300_K_per_cm3": 1.2e+21, "distance_to_the_next_conduction_band_of_its_spin_eV": 1.09, "hole_mass_mₑ": 4.9, "hole_masses_by_direction_mₑ": {"at 21° from [011]": 2.8, "at 13° from a": 5.5, "at 10° from [01−1]": 15}, "hole_mass_within_layers_mₑ": 4.9, "hole_density_of_states_mass_mₑ": 11, "effective_density_of_valence_states_at_300_K_per_cm3": 9.2e+20, "distance_to_the_next_valence_band_of_its_spin_eV": 0.0}, "structure": {"cell": {"a": 4.901, "b": 5.062, "c": 5.364, "alpha": 92.19, "beta": 108.13, "gamma": 115.92}, "sites": [["Pt", "1a", 0, 0, 0], ["Au", "1g", 0, 0.5, 0.5], ["F", "2i", 0.1529, 0.7579, 0.2193], ["F", "2i", 0.1948, 0.9346, 0.7536], ["F", "2i", 0.3928, 0.3538, 0.2236]], "relaxed_in": "r²SCAN", "starting_structure": "a calculated one from the Open Quantum Materials Database"}, "ground_state": {"method": "r²SCAN", "program": "dft", "energy_above_hull_meV_per_atom": 8, "magnetic_order": "antiferromagnetic"}, "notes_on_the_results": {"notes": ["Electrons: 2.45 mₑ along [01−1], 21.4 at 4° from [011] and 2000 normal to the bc plane, with a harmonic mean of 6.59. Within the layers the mass runs from 2.45 mₑ along [01−1] to 21.4 at 4° from [011], with a harmonic mean of 4.40. Their density-of-states mass, with all bands and valleys, is 13.5 mₑ. At the edge's own wavevector, the next band of its spin lies 1.68 eV higher. Among the states within 0.1 eV of the edge, that vertical distance falls to about 1.09 eV.", "HSE06 puts a band edge in another valley, so the masses may differ from these.", "The gap of these bands, 0.93 eV, is well under HSE06's, 2.39, so their edges may be other states than the real ones, or have other shapes.", "The magnetic cell is twice as large as the crystal's primitive cell. That folds the bands, so the next band can be the same one, brought from another wavevector.", "The remaining notes are on the crystal's structure and ground state.", "The crystal's relaxation began in space group R-3 with 8 atoms in the primitive cell, and didn't keep that symmetry.", "The crystal lies 8 meV per atom above another structure of this formula, one built by analogy with a form of CuPtF₆, in space group P-1 too but with its atoms arranged differently.", "Without a U, the gap in r²SCAN of a compound with moments on an open d shell can be several times too narrow."], "on_the_method": {"known_error": "We have no test on magnets or on bands as narrow as its electrons' and holes', whose masses depend strongly on the functional, and whose real carriers often hop as small polarons."}}, "run_times": {"this_property": ["r²SCAN single point with band energies, 6 runs (16 atoms, 256 k-points, spin-polarised): from 17 s (bands at 2 k-points) to 46 s (bands at 320 k-points) on 16 vCPUs (AMD EPYC), summing to 3.2 min.", "BoltzTraP2, band interpolation and Boltzmann transport (16 atoms, 12 bands, 651 irreducible k-points): 12 s on 4 vCPUs (AMD EPYC).", "Together these used 51 vCPU-minutes."]}}